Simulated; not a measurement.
{"material": "HfGa₃ on H-terminated diamond(001)", "family": "contacts to diamond", "design": {"semiconductor": "diamond", "face": "(001)", "contact": "HfGa3", "termination": "H"}, "name": "HfGa₃ on H-terminated diamond(001)", "semiconductor": "diamond", "semiconductor_face": "(001)", "contact": "HfGa3", "contact_structure": "relaxed from COD 1522705", "contact_space_group": "I4/mmm", "spin": "none, so any magnetic order is left out", "terminating_element": "H", "segregated_element": null, "method": "Periodic cells of alternating semiconductor and contact, each with two interfaces and its own orientation of the contact, which takes the strain. The learned potential PET-MAD chose each cell's endings and arrangement. Our DFT code then relaxed all but the semiconductor's middle in r²SCAN (PAW, 480 eV). The shape in which the cell was searched couldn't hold the diamond's dimers in straight rows, so after its relaxation it was doubled, its dimers were aligned, and the potential and then r²SCAN relaxed it again, on the same k-points. A barrier joins r²SCAN's Fermi level to the bulk's HSE06 band edges through the electrostatic potential in that middle, with spin–orbit coupling in the valence edge. It and the interface energy are means of the cell's two interfaces. The interface energy is against the bulk semiconductor and the strained contact, whose strain energy is the learned potential's, at the chemical potentials given, which are in the middle of any range that is left free, and against the pure element for any added atoms. That with no reservoir has each cell at the potentials that favour it least, of those that the two crystals allow. A relaxation has settled once its forces are under 0.12 eV/Å and the next step promises under 0.03 eV, or once they are under 0.35 eV/Å and two steps have gained under 0.03 eV.", "check_against_measurements": {"summary": "This method failed its comparison with measurements on such contacts. Against published hole barriers of 38 contacts on bare or terminated diamond, it was 0.62 eV off (root mean square), and 0.31 eV too high on average. The difference between two contacts or terminations was 0.66 eV off, which ties with the 0.67 eV of predicting none. Compounds and interface energies are unchecked. That comparison came before terminated faces were made to keep their order, and a rerun of most of those cases was no better. The calculated gap is 5.30 eV, against a measured 5.47 (as quoted by Baumann and Nemanich, Journal of Applied Physics 83, 2072, 1998). So these values are this method's, and aren't known to be a real contact's.", "properties": {}}, "notes": ["with one cell, the barrier is that of the arrangement found, and another search could give a different one", "every interface is clean and at 0 K; the search lets the outer 3 to 4 Å of each crystal mix, which for a reactive metal can take up most or all of the contact, as that may be only 11 Å thick", "the search is short and can miss the lowest arrangement, and the barriers have no image lowering or band bending", "the k-mesh is shifted to leave out the zone's centre, so states at a band's very edge aren't sampled; a negative barrier means that the Fermi level lies in the band, and its size is rough", "VASP supplied the band edges' small steps from the k-mesh to the true extrema, and the spin–orbit shift", "each face has one terminating atom for each of its outer atoms, and the search favoured arrangements that keep that layer on it under the contact"], "caution": "Some of these results are doubtful; see the notes after them.", "electron_barrier_eV": 5.02, "hole_barrier_eV": 0.28, "hse06_band_gap_eV": 5.3, "interface_energy_J_per_m2": 1.33, "interface_energy_with_no_reservoir_J_per_m2": 1.45, "values_are": "means over the cells", "cells_without_a_result": 0, "barrier_standard_error_eV": 0.14, "barrier_standard_error_is": "from the 0.14 eV by which such a contact's cells usually scatter", "chemical_potentials_against_the_elements_eV": {"C": 0.0, "Hf": -0.82, "Ga": -0.28}, "cells": [{"contact_face": "(101)", "contact_strains_percent": [5.3, -4.6], "area_angstrom2": 76.1, "formula": "C216H24Ga52Hf16", "electron_barrier_eV": 5.02, "hole_barrier_eV": 0.28, "interface_energy_J_per_m2": 1.33, "k_mesh": [6, 2, 1], "largest_force_eV_per_angstrom": 0.192, "relaxation_settled": true, "thickest_mixed_layer_angstrom": 0.0, "contact_atoms": 68, "contact_atoms_over_3.6_angstrom_from_the_semiconductors": 68, "structure_from_the_learned_potential": {"lattice_angstrom": [[-5.035, 0.0, 0.0], [-5.035, -15.106, 0.0], [-0.356, 2.821, 36.564]], "species": ["Ga", "Ga", "Hf", "Hf", "Ga", "Ga", "Ga", "Ga", "H", "H", "H", "H", "H", "H", "C", "C", "C", "C", "C", "C", "C", "C", "C", "C", "C", "C", "C", "C", "C", "C", "C", "C", "C", "C", "C", "C", "C", "C", "C", "C", "C", "C", "C", "C", "C", "C", "C", "C", "C", "C", "C", "C", "C", "C", "C", "C", "C", "C", "C", "C", "C", "C", "C", "C", "C", "C", "C", "C", "C", "C", "C", "C", "C", "C", "C", "C", "C", "C", "C", "C", "C", "C", "C", "C", "C", "C", "C", "C", "C", "C", "C", "C", "C", "C", "C", "C", "C", "C", "C", "C", "C", "C", "C", "C", "C", "C", "C", "C", "C", "C", "C", "C", "C", "C", "C", "C", "C", "C", "C", "C", "C", "C", "H", "H", "H", "H", "H", "H", "Ga", "Ga", "Ga", "Ga", "Hf", "Hf", "Ga", "Ga", "Ga", "Ga", "Ga", "Ga", "Hf", "Hf", "Ga", "Ga", "Ga", "Ga", "Ga", "Ga", "Hf", "Hf", "Ga", "Ga", "Ga", "Ga", "Ga", "Ga", "Hf", "Hf", "Ga", "Ga", "Ga", "Ga", "H", "H", "H", "H", "H", "H", "C", "C", "C", "C", "C", "C", "C", "C", "C", "C", "C", "C", "C", "C", "C", "C", "C", "C", "C", "C", "C", "C", "C", "C", "C", "C", "C", "C", "C", "C", "C", "C", "C", "C", "C", "C", "C", "C", "C", "C", "C", "C", "C", "C", "C", "C", "C", "C", "C", "C", "C", "C", "C", "C", "C", "C", "C", "C", "C", "C", "C", "C", "C", "C", "C", "C", "C", "C", "C", "C", "C", "C", "C", "C", "C", "C", "C", "C", "C", "C", "C", "C", "C", "C", "C", "C", "C", "C", "C", "C", "C", "C", "C", "C", "C", "C", "C", "C", "C", "C", "C", "C", "C", "C", "C", "C", "C", "C", "H", "H", "H", "H", "H", "H", "Ga", "Ga", "Ga", "Ga", "Hf", "Hf", "Ga", "Ga", "Ga", "Ga", "Ga", "Ga", "Hf", "Hf", "Ga", "Ga", "Ga", "Ga", "Ga", "Ga", "Hf", "Hf", "Ga", "Ga", "Ga", "Ga"], "cartesian_positions_angstrom": [[-1.04, -1.207, -13.502], [-2.298, -4.981, -13.494], [-3.503, -2.283, -12.435], [-4.756, -6.063, -12.438], [-7.055, -7.252, -11.525], [-5.792, -3.488, -11.494], [-1.45, -1.096, -10.933], [-2.718, -4.871, -10.912], [-7.566, -7.555, -8.06], [-2.536, -2.515, -8.052], [-5.025, -2.51, -8.065], [-5.016, -7.562, -8.048], [-5.006, -5.03, -8.048], [-2.508, -5.031, -8.06], [-4.572, -5.032, -7.044], [-4.594, 0.0, -7.054], [-4.587, -2.514, -7.064], [-2.969, -2.519, -7.047], [-2.976, -0.001, -7.038], [-2.954, -5.032, -7.061], [-2.611, -1.261, -6.236], [-4.942, -1.261, -6.245], [-2.608, -3.774, -6.239], [-4.938, -6.294, -6.238], [-4.938, -3.767, -6.242], [-2.608, -6.293, -6.244], [-3.774, -3.776, -5.253], [-3.772, -6.296, -5.252], [-3.78, -1.262, -5.258], [-1.256, -1.262, -5.423], [-6.294, -6.301, -5.425], [-1.255, -3.779, -5.423], [-3.776, -5.036, -4.408], [-3.778, -2.519, -4.41], [-3.777, -7.553, -4.408], [-1.259, -2.52, -4.493], [-3.776, -0.0, -4.401], [-6.294, -5.04, -4.494], [-5.036, -5.036, -3.561], [-5.036, -2.518, -3.561], [-2.518, -5.036, -3.561], [-2.518, -2.518, -3.561], [-2.518, 0.0, -3.561], [0.0, 0.0, -3.561], [-5.036, -3.777, -2.67], [-5.036, -1.259, -2.67], [-2.518, -3.777, -2.67], [-2.518, -1.259, -2.67], [-5.036, -6.294, -2.67], [-2.518, -6.294, -2.67], [-3.777, -6.294, -1.78], [-3.777, -3.777, -1.78], [-6.294, -6.294, -1.78], [-6.294, -3.777, -1.78], [-1.259, -1.259, -1.78], [-3.777, -1.259, -1.78], [-3.777, -5.036, -0.89], [-3.777, -2.518, -0.89], [-6.294, -5.036, -0.89], [-1.259, -2.518, -0.89], [-1.259, 0.0, -0.89], [-3.777, 0.0, -0.89], [-2.518, -7.553, 0.0], [-2.518, -5.036, 0.0], [-5.036, -7.553, 0.0], [-5.036, -5.036, 0.0], [-5.036, -2.518, 0.0], [-2.518, -2.518, 0.0], [-2.518, -6.294, 0.89], [-2.518, -3.777, 0.89], [-5.036, -6.294, 0.89], [-5.036, -3.777, 0.89], [-5.036, -1.259, 0.89], [-2.518, -1.259, 0.89], [-3.777, -1.259, 1.78], [-6.294, -6.294, 1.78], [-1.259, -1.259, 1.78], [-3.777, -6.294, 1.78], [-3.777, -3.777, 1.78], [-1.259, -3.777, 1.78], [-6.294, -7.553, 2.67], [-6.294, -5.036, 2.67], [-3.777, -7.553, 2.67], [-3.777, -5.036, 2.67], [-3.777, -2.518, 2.67], [-1.259, -2.518, 2.67], [-2.518, -2.518, 3.561], [-5.036, -7.553, 3.561], [-5.036, -2.518, 3.561], [-2.518, -7.553, 3.561], [-2.518, -5.036, 3.561], [-5.036, -5.036, 3.561], [-5.042, -3.776, 4.45], [-2.514, -3.776, 4.45], [-2.503, -1.259, 4.445], [-5.043, -1.259, 4.446], [-2.509, -6.295, 4.449], [-5.044, -6.294, 4.45], [-3.776, -6.294, 5.288], [-3.778, -3.781, 5.289], [-1.256, -1.254, 5.388], [-6.296, -3.775, 5.387], [-3.773, -1.252, 5.29], [-6.294, -6.294, 5.393], [-3.78, -5.038, 6.14], [-1.257, 0.004, 6.315], [-3.779, -2.513, 6.134], [-1.261, -2.514, 6.313], [-6.295, -5.035, 6.316], [-3.774, 0.001, 6.144], [-4.941, -2.524, 7.126], [-2.617, -2.516, 7.124], [-2.609, 0.005, 7.13], [-4.942, -5.03, 7.13], [-2.615, -5.031, 7.125], [-2.614, -7.561, 7.128], [0.445, -1.265, 7.936], [-2.974, -3.772, 7.93], [-4.588, -6.294, 7.937], [-2.97, -1.256, 7.932], [-4.586, -3.774, 7.942], [-2.968, -6.296, 7.93], [-5.006, -6.295, 8.946], [-5.033, -1.27, 8.937], [-2.54, -3.77, 8.932], [-5.022, -3.772, 8.944], [-2.532, -1.26, 8.933], [-2.548, -6.296, 8.938], [-2.544, -6.527, 11.858], [-1.287, -2.749, 11.874], [-1.969, -0.362, 12.446], [-3.226, -4.147, 12.465], [-5.523, -5.34, 13.374], [-4.261, -1.563, 13.374], [-2.954, -6.408, 14.436], [-1.694, -2.63, 14.441], [-4.168, -3.744, 15.169], [-5.426, -7.52, 15.17], [-1.625, -4.823, 16.092], [-0.365, -1.045, 16.092], [-4.133, -5.897, 16.987], [-2.875, -2.12, 16.987], [-5.346, -3.192, 17.853], [-6.605, -6.969, 17.854], [-2.781, -4.296, 18.745], [-1.523, -0.52, 18.745], [-5.288, -5.383, 19.647], [-4.029, -1.607, 19.648], [-2.73, -6.459, 20.519], [-1.472, -2.68, 20.52], [-3.977, -3.75, 21.407], [-2.721, 0.022, 21.408], [-6.459, -4.84, 22.331], [-5.204, -1.062, 22.338], [-3.557, -8.761, -13.505], [-4.817, -12.537, -13.497], [-6.018, -9.836, -12.437], [-7.276, -13.614, -12.434], [-9.576, -14.805, -11.525], [-8.312, -11.034, -11.509], [-3.968, -8.644, -10.935], [-5.23, -12.422, -10.916], [-10.061, -15.113, -8.059], [-5.011, -10.073, -8.054], [-7.577, -10.064, -8.046], [-7.583, -15.117, -8.043], [-7.583, -12.582, -8.064], [-5.017, -12.592, -8.064], [-8.008, -12.587, -7.056], [-7.998, -7.55, -7.055], [-8.001, -10.069, -7.039], [-4.583, -10.076, -7.047], [-4.581, -7.554, -7.044], [-4.589, -12.591, -7.058], [-4.938, -8.817, -6.239], [-7.644, -8.805, -6.239], [-4.94, -11.337, -6.242], [-7.65, -13.841, -6.242], [-7.649, -11.335, -6.24], [-4.943, -13.845, -6.243], [-6.294, -11.334, -5.426], [-6.296, -13.852, -5.426], [-6.291, -8.818, -5.424], [-3.774, -8.81, -5.256], [-8.815, -13.849, -5.257], [-3.778, -11.33, -5.256], [-6.295, -12.594, -4.5], [-6.294, -10.077, -4.496], [-6.294, -15.109, -4.496], [-3.776, -10.073, -4.4], [-6.295, -7.558, -4.494], [-8.812, -12.59, -4.409], [-7.553, -12.589, -3.561], [-7.553, -10.071, -3.561], [-5.035, -12.589, -3.561], [-5.035, -10.071, -3.561], [-5.035, -7.553, -3.561], [-2.518, -7.553, -3.561], [-7.553, -11.33, -2.67], [-7.553, -8.812, -2.67], [-5.035, -11.33, -2.67], [-5.035, -8.812, -2.67], [-7.553, -13.848, -2.67], [-5.035, -13.848, -2.67], [-6.294, -13.848, -1.78], [-6.294, -11.33, -1.78], [-8.812, -13.848, -1.78], [-8.812, -11.33, -1.78], [-3.777, -8.812, -1.78], [-6.294, -8.812, -1.78], [-6.294, -12.589, -0.89], [-6.294, -10.071, -0.89], [-8.812, -12.589, -0.89], [-3.777, -10.071, -0.89], [-3.777, -7.553, -0.89], [-6.294, -7.553, -0.89], [-5.035, -15.106, 0.0], [-5.035, -12.589, 0.0], [-7.553, -15.106, 0.0], [-7.553, -12.589, 0.0], [-7.553, -10.071, 0.0], [-5.035, -10.071, 0.0], [-5.035, -13.848, 0.89], [-5.035, -11.33, 0.89], [-7.553, -13.848, 0.89], [-7.553, -11.33, 0.89], [-7.553, -8.812, 0.89], [-5.035, -8.812, 0.89], [-6.294, -8.812, 1.78], [-8.812, -13.848, 1.78], [-3.777, -8.812, 1.78], [-6.294, -13.848, 1.78], [-6.294, -11.33, 1.78], [-3.777, -11.33, 1.78], [-8.812, -15.106, 2.67], [-8.812, -12.589, 2.67], [-6.294, -15.106, 2.67], [-6.294, -12.589, 2.67], [-6.294, -10.071, 2.67], [-3.777, -10.071, 2.67], [-5.035, -10.071, 3.561], [-7.553, -15.106, 3.561], [-7.553, -10.071, 3.561], [-5.035, -15.106, 3.561], [-5.035, -12.589, 3.561], [-7.553, -12.589, 3.561], [-7.542, -11.33, 4.445], [-5.046, -11.33, 4.445], [-5.039, -8.813, 4.451], [-7.546, -8.812, 4.451], [-5.041, -13.848, 4.455], [-7.544, -13.847, 4.454], [-6.293, -13.846, 5.385], [-6.294, -11.331, 5.388], [-3.775, -8.808, 5.29], [-8.812, -11.336, 5.291], [-6.293, -8.812, 5.388], [-8.81, -13.848, 5.291], [-6.292, -12.589, 6.316], [-3.777, -7.55, 6.139], [-6.296, -10.072, 6.314], [-3.777, -10.074, 6.136], [-8.808, -12.589, 6.142], [-6.295, -7.552, 6.317], [-7.65, -10.072, 7.127], [-4.94, -10.066, 7.126], [-4.941, -7.557, 7.129], [-7.645, -12.587, 7.131], [-4.94, -12.583, 7.128], [-4.941, -15.11, 7.13], [-2.974, -8.818, 7.936], [-4.586, -11.323, 7.935], [-7.996, -13.844, 7.953], [-4.586, -8.814, 7.938], [-8.001, -11.329, 7.94], [-4.582, -13.846, 7.934], [-7.558, -13.847, 8.955], [-7.579, -8.815, 8.938], [-5.024, -11.316, 8.938], [-7.566, -11.322, 8.943], [-5.021, -8.812, 8.94], [-5.028, -13.846, 8.932], [-5.057, -14.079, 11.856], [-3.805, -10.303, 11.881], [-4.487, -7.919, 12.459], [-5.748, -11.699, 12.461], [-8.042, -12.891, 13.376], [-6.78, -9.116, 13.378], [-5.472, -13.963, 14.434], [-4.213, -10.184, 14.446], [-6.683, -11.298, 15.17], [-7.942, -15.074, 15.167], [-4.144, -12.378, 16.093], [-2.884, -8.598, 16.094], [-6.652, -13.451, 16.987], [-5.393, -9.673, 16.99], [-7.864, -10.747, 17.854], [-9.123, -14.522, 17.853], [-5.299, -11.85, 18.746], [-4.041, -8.073, 18.746], [-7.806, -12.937, 19.648], [-6.548, -9.161, 19.648], [-5.248, -14.012, 20.521], [-3.99, -10.234, 20.521], [-6.496, -11.306, 21.408], [-5.238, -7.531, 21.406], [-8.974, -12.394, 22.333], [-7.719, -8.616, 22.335]]}, "structure_relaxed_in_r2scan": {"lattice_angstrom": [[-5.035, 0.0, 0.0], [-5.035, -15.106, 0.0], [-0.394, 2.87, 36.529]], "species": ["Ga", "Ga", "Hf", "Hf", "Ga", "Ga", "Ga", "Ga", "H", "H", "H", "H", "H", "H", "C", "C", "C", "C", "C", "C", "C", "C", "C", "C", "C", "C", "C", "C", "C", "C", "C", "C", "C", "C", "C", "C", "C", "C", "C", "C", "C", "C", "C", "C", "C", "C", "C", "C", "C", "C", "C", "C", "C", "C", "C", "C", "C", "C", "C", "C", "C", "C", "C", "C", "C", "C", "C", "C", "C", "C", "C", "C", "C", "C", "C", "C", "C", "C", "C", "C", "C", "C", "C", "C", "C", "C", "C", "C", "C", "C", "C", "C", "C", "C", "C", "C", "C", "C", "C", "C", "C", "C", "C", "C", "C", "C", "C", "C", "C", "C", "C", "C", "C", "C", "C", "C", "C", "C", "C", "C", "C", "C", "H", "H", "H", "H", "H", "H", "Ga", "Ga", "Ga", "Ga", "Hf", "Hf", "Ga", "Ga", "Ga", "Ga", "Ga", "Ga", "Hf", "Hf", "Ga", "Ga", "Ga", "Ga", "Ga", "Ga", "Hf", "Hf", "Ga", "Ga", "Ga", "Ga", "Ga", "Ga", "Hf", "Hf", "Ga", "Ga", "Ga", "Ga", "H", "H", "H", "H", "H", "H", "C", "C", "C", "C", "C", "C", "C", "C", "C", "C", "C", "C", "C", "C", "C", "C", "C", "C", "C", "C", "C", "C", "C", "C", "C", "C", "C", "C", "C", "C", "C", "C", "C", "C", "C", "C", "C", "C", "C", "C", "C", "C", "C", "C", "C", "C", "C", "C", "C", "C", "C", "C", "C", "C", "C", "C", "C", "C", "C", "C", "C", "C", "C", "C", "C", "C", "C", "C", "C", "C", "C", "C", "C", "C", "C", "C", "C", "C", "C", "C", "C", "C", "C", "C", "C", "C", "C", "C", "C", "C", "C", "C", "C", "C", "C", "C", "C", "C", "C", "C", "C", "C", "C", "C", "C", "C", "C", "C", "H", "H", "H", "H", "H", "H", "Ga", "Ga", "Ga", "Ga", "Hf", "Hf", "Ga", "Ga", "Ga", "Ga", "Ga", "Ga", "Hf", "Hf", "Ga", "Ga", "Ga", "Ga", "Ga", "Ga", "Hf", "Hf", "Ga", "Ga", "Ga", "Ga"], "cartesian_positions_angstrom": [[-1.037, -1.233, -13.504], [-2.294, -5.01, -13.507], [-3.515, -2.284, -12.41], [-4.772, -6.063, -12.411], [-7.085, -7.232, -11.531], [-5.825, -3.461, -11.528], [-1.426, -1.094, -10.929], [-2.693, -4.866, -10.931], [-7.572, -7.554, -8.065], [-2.541, -2.522, -8.064], [-5.014, -2.52, -8.066], [-5.012, -7.552, -8.061], [-5.01, -5.037, -8.058], [-2.532, -5.038, -8.06], [-4.586, -5.036, -7.049], [-4.584, -0.001, -7.053], [-4.591, -2.52, -7.057], [-2.967, -2.521, -7.056], [-2.96, -0.002, -7.05], [-2.962, -5.038, -7.052], [-2.606, -1.264, -6.244], [-4.943, -1.261, -6.244], [-2.609, -3.778, -6.244], [-4.948, -6.296, -6.244], [-4.948, -3.776, -6.242], [-2.608, -6.297, -6.242], [-3.777, -3.778, -5.254], [-3.779, -6.293, -5.254], [-3.775, -1.26, -5.255], [-1.257, -1.26, -5.432], [-6.295, -6.295, -5.43], [-1.262, -3.778, -5.43], [-3.776, -5.035, -4.403], [-3.777, -2.518, -4.405], [-3.777, -7.553, -4.405], [-1.259, -2.519, -4.504], [-3.777, -0.002, -4.404], [-6.294, -5.037, -4.502], [-5.036, -5.036, -3.561], [-5.036, -2.518, -3.561], [-2.518, -5.036, -3.561], [-2.518, -2.518, -3.561], [-2.518, 0.0, -3.561], [0.0, 0.0, -3.561], [-5.036, -3.777, -2.67], [-5.036, -1.259, -2.67], [-2.518, -3.777, -2.67], [-2.518, -1.259, -2.67], [-5.036, -6.294, -2.67], [-2.518, -6.294, -2.67], [-3.777, -6.294, -1.78], [-3.777, -3.777, -1.78], [-6.294, -6.294, -1.78], [-6.294, -3.777, -1.78], [-1.259, -1.259, -1.78], [-3.777, -1.259, -1.78], [-3.777, -5.036, -0.89], [-3.777, -2.518, -0.89], [-6.294, -5.036, -0.89], [-1.259, -2.518, -0.89], [-1.259, 0.0, -0.89], [-3.777, 0.0, -0.89], [-2.518, -7.553, 0.0], [-2.518, -5.036, 0.0], [-5.036, -7.553, 0.0], [-5.036, -5.036, 0.0], [-5.036, -2.518, 0.0], [-2.518, -2.518, 0.0], [-2.518, -6.294, 0.89], [-2.518, -3.777, 0.89], [-5.036, -6.294, 0.89], [-5.036, -3.777, 0.89], [-5.036, -1.259, 0.89], [-2.518, -1.259, 0.89], [-3.777, -1.259, 1.78], [-6.294, -6.294, 1.78], [-1.259, -1.259, 1.78], [-3.777, -6.294, 1.78], [-3.777, -3.777, 1.78], [-1.259, -3.777, 1.78], [-6.294, -7.553, 2.67], [-6.294, -5.036, 2.67], [-3.777, -7.553, 2.67], [-3.777, -5.036, 2.67], [-3.777, -2.518, 2.67], [-1.259, -2.518, 2.67], [-2.518, -2.518, 3.561], [-5.036, -7.553, 3.561], [-5.036, -2.518, 3.561], [-2.518, -7.553, 3.561], [-2.518, -5.036, 3.561], [-5.036, -5.036, 3.561], [-5.044, -3.777, 4.45], [-2.509, -3.777, 4.45], [-2.513, -1.259, 4.451], [-5.048, -1.259, 4.45], [-2.51, -6.294, 4.449], [-5.044, -6.294, 4.449], [-3.777, -6.295, 5.291], [-3.777, -3.776, 5.293], [-1.262, -1.259, 5.393], [-6.294, -3.776, 5.393], [-3.78, -1.263, 5.294], [-6.294, -6.293, 5.393], [-3.777, -5.037, 6.142], [-1.258, -0.001, 6.323], [-3.777, -2.52, 6.147], [-1.258, -2.517, 6.323], [-6.295, -5.034, 6.323], [-3.775, -0.0, 6.139], [-4.946, -2.518, 7.136], [-2.607, -2.518, 7.134], [-2.608, 0.001, 7.131], [-4.945, -5.034, 7.133], [-2.609, -5.035, 7.131], [-2.607, -7.553, 7.132], [0.448, -1.259, 7.944], [-2.969, -3.777, 7.941], [-4.589, -6.294, 7.942], [-2.964, -1.258, 7.941], [-4.592, -3.777, 7.946], [-2.968, -6.294, 7.937], [-5.013, -6.294, 8.951], [-5.014, -1.26, 8.952], [-2.543, -3.776, 8.95], [-5.016, -3.776, 8.955], [-2.539, -1.26, 8.95], [-2.539, -6.294, 8.945], [-2.54, -6.554, 11.845], [-1.284, -2.774, 11.842], [-1.921, -0.407, 12.437], [-3.18, -4.187, 12.437], [-5.488, -5.364, 13.322], [-4.229, -1.588, 13.322], [-2.931, -6.416, 14.42], [-1.672, -2.64, 14.417], [-4.193, -3.737, 15.147], [-5.452, -7.513, 15.148], [-1.616, -4.827, 16.078], [-0.358, -1.05, 16.077], [-4.131, -5.896, 16.947], [-2.871, -2.12, 16.946], [-5.366, -3.17, 17.839], [-6.625, -6.947, 17.84], [-2.809, -4.278, 18.72], [-1.55, -0.502, 18.72], [-5.289, -5.386, 19.601], [-4.03, -1.61, 19.602], [-2.749, -6.437, 20.495], [-1.49, -2.66, 20.494], [-4.003, -3.729, 21.362], [-2.745, 0.047, 21.363], [-6.462, -4.819, 22.293], [-5.203, -1.043, 22.295], [-3.554, -8.787, -13.508], [-4.813, -12.563, -13.507], [-6.032, -9.836, -12.411], [-7.291, -13.614, -12.409], [-9.601, -14.787, -11.527], [-8.342, -11.012, -11.528], [-3.944, -8.646, -10.932], [-5.206, -12.42, -10.932], [-10.046, -15.108, -8.06], [-5.015, -10.075, -8.057], [-7.575, -10.073, -8.06], [-7.573, -15.108, -8.06], [-7.573, -12.591, -8.068], [-5.009, -12.592, -8.059], [-7.994, -12.591, -7.058], [-7.997, -7.554, -7.057], [-8.001, -10.073, -7.052], [-4.589, -10.075, -7.05], [-4.585, -7.554, -7.053], [-4.581, -12.591, -7.051], [-4.944, -8.813, -6.243], [-7.643, -8.813, -6.244], [-4.945, -11.336, -6.24], [-7.64, -13.848, -6.242], [-7.643, -11.333, -6.244], [-4.943, -13.849, -6.243], [-6.295, -11.331, -5.43], [-6.291, -13.85, -5.431], [-6.294, -8.813, -5.432], [-3.776, -8.812, -5.255], [-8.81, -13.849, -5.254], [-3.774, -11.329, -5.253], [-6.294, -12.591, -4.504], [-6.295, -10.072, -4.503], [-6.294, -15.108, -4.503], [-3.776, -10.07, -4.403], [-6.294, -7.554, -4.503], [-8.812, -12.589, -4.405], [-7.553, -12.589, -3.561], [-7.553, -10.071, -3.561], [-5.035, -12.589, -3.561], [-5.035, -10.071, -3.561], [-5.035, -7.553, -3.561], [-2.518, -7.553, -3.561], [-7.553, -11.33, -2.67], [-7.553, -8.812, -2.67], [-5.035, -11.33, -2.67], [-5.035, -8.812, -2.67], [-7.553, -13.848, -2.67], [-5.035, -13.848, -2.67], [-6.294, -13.848, -1.78], [-6.294, -11.33, -1.78], [-8.812, -13.848, -1.78], [-8.812, -11.33, -1.78], [-3.777, -8.812, -1.78], [-6.294, -8.812, -1.78], [-6.294, -12.589, -0.89], [-6.294, -10.071, -0.89], [-8.812, -12.589, -0.89], [-3.777, -10.071, -0.89], [-3.777, -7.553, -0.89], [-6.294, -7.553, -0.89], [-5.035, -15.106, 0.0], [-5.035, -12.589, 0.0], [-7.553, -15.106, 0.0], [-7.553, -12.589, 0.0], [-7.553, -10.071, 0.0], [-5.035, -10.071, 0.0], [-5.035, -13.848, 0.89], [-5.035, -11.33, 0.89], [-7.553, -13.848, 0.89], [-7.553, -11.33, 0.89], [-7.553, -8.812, 0.89], [-5.035, -8.812, 0.89], [-6.294, -8.812, 1.78], [-8.812, -13.848, 1.78], [-3.777, -8.812, 1.78], [-6.294, -13.848, 1.78], [-6.294, -11.33, 1.78], [-3.777, -11.33, 1.78], [-8.812, -15.106, 2.67], [-8.812, -12.589, 2.67], [-6.294, -15.106, 2.67], [-6.294, -12.589, 2.67], [-6.294, -10.071, 2.67], [-3.777, -10.071, 2.67], [-5.035, -10.071, 3.561], [-7.553, -15.106, 3.561], [-7.553, -10.071, 3.561], [-5.035, -15.106, 3.561], [-5.035, -12.589, 3.561], [-7.553, -12.589, 3.561], [-7.545, -11.33, 4.45], [-5.043, -11.33, 4.45], [-5.046, -8.812, 4.45], [-7.546, -8.812, 4.45], [-5.045, -13.848, 4.448], [-7.541, -13.848, 4.448], [-6.293, -13.847, 5.395], [-6.294, -11.329, 5.392], [-3.778, -8.812, 5.293], [-8.812, -11.326, 5.294], [-6.296, -8.811, 5.394], [-8.811, -13.846, 5.29], [-6.296, -12.586, 6.322], [-3.776, -7.552, 6.143], [-6.294, -10.071, 6.322], [-3.777, -10.069, 6.147], [-8.812, -12.587, 6.141], [-6.292, -7.552, 6.323], [-7.642, -10.072, 7.134], [-4.946, -10.07, 7.135], [-4.943, -7.554, 7.134], [-7.644, -12.588, 7.132], [-4.945, -12.586, 7.13], [-4.942, -15.108, 7.13], [-2.965, -8.812, 7.942], [-4.59, -11.329, 7.944], [-8.001, -13.847, 7.942], [-4.588, -8.812, 7.946], [-8.002, -11.33, 7.944], [-4.588, -13.847, 7.934], [-7.575, -13.847, 8.949], [-7.575, -8.813, 8.95], [-5.016, -11.329, 8.951], [-7.575, -11.33, 8.951], [-5.014, -8.814, 8.954], [-5.018, -13.846, 8.941], [-5.054, -14.108, 11.843], [-3.8, -10.329, 11.843], [-4.439, -7.964, 12.439], [-5.696, -11.742, 12.441], [-8.007, -12.916, 13.323], [-6.747, -9.142, 13.323], [-5.45, -13.969, 14.419], [-4.19, -10.193, 14.42], [-6.712, -11.29, 15.149], [-7.971, -15.066, 15.147], [-4.135, -12.38, 16.078], [-2.876, -8.604, 16.079], [-6.649, -13.45, 16.947], [-5.39, -9.673, 16.947], [-7.884, -10.724, 17.841], [-9.143, -14.5, 17.84], [-5.326, -11.832, 18.721], [-4.068, -8.056, 18.72], [-7.807, -12.94, 19.602], [-6.548, -9.164, 19.602], [-5.267, -13.99, 20.496], [-4.008, -10.213, 20.495], [-6.522, -11.283, 21.363], [-5.262, -7.506, 21.362], [-8.98, -12.372, 22.295], [-7.721, -8.596, 22.295]]}}], "notes_on_the_results": {"notes": ["at hole barriers under 0.59 eV the Fermi level is inside r²SCAN's own valence band, whose holes may hold the barrier up", "the search could add or remove atoms at the chemical potentials given, as if from a reservoir, and the interface energy includes what that gained; had the two crystals been their only source, with pure elements left over, the same cells would give 1.45 J/m², or less if those elements reacted in turn"]}, "run_times": ["structure search with the learned potential PET-MAD (154 atoms): 1,286 s on 16 vCPUs (AMD EPYC).", "r²SCAN relaxation in our DFT code (154 atoms): 348 s on 16 vCPUs (AMD EPYC).", "relaxation with the learned potential PET-MAD (308 atoms): 223 s on 16 vCPUs (Intel Xeon).", "r²SCAN relaxation in our DFT code (308 atoms): 1,531 s on 16 vCPUs (Intel Xeon).", "r²SCAN single point in our DFT code (308 atoms): 440 s on 16 vCPUs (Intel Xeon)."]}